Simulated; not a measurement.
{"formula": "Ag2TiTe3", "space_group": "C2/m", "property": "relaxed structure and formation energy", "method": {"name": "r²SCAN+rVV10", "program": "dft", "known_error": "On compounds with a large volume per atom in our tests, it missed measured formation enthalpies by 0.06 eV per atom and volumes by 1.7% on average. Its competing phases and elements may have used any of our builds. Put on one zero, their energies agreed within 0.13 meV per atom in nine of ten, but about one magnetic run in fifty ended in another state."}, "notes": ["A learned potential took the relaxation's first steps, and DFT finished it. No distortion of lower symmetry was looked for, except any that an order of spins or orbitals brings, so the crystal may be unstable against one.", "The values with spin–orbit coupling rest on a further run, with no atom moved. All the others leave it out.", "The hull is built from a list of measured and predicted phases of these elements, in the same method. Most of those were relaxed by a learned potential and then loosely by DFT, which in a few left the potential's cell as it was.", "In our tests the cohesive energies of 22 transition metals missed by 0.4 eV per atom on average, and a compound carries its elements' errors in proportion.", "A label such as Ag1 counts that element's sites, in the structure's order.", "The formation energy is relative to fcc Ag, ω-Ti (lower in r²SCAN+rVV10 than its usual form) and trigonal Te.", "Our list of phases has no other structure of this formula, so none was compared.", "r²SCAN+rVV10 puts Cu's and Ag's filled d levels too high, so such a compound's gap is typically 0.6 to 1.1 eV too narrow, and can close."], "caution": "Some of these results are doubtful; see the notes after them.", "structure": {"cell": {"a": 20.649, "b": 4.11, "c": 7.399, "beta": 90.65}, "sites": [["Ag", "4i", 0.0352, 0, 0.1626], ["Ag", "4i", 0.2924, 0, 0.5467], ["Ti", "4i", 0.3526, 0, 0.9293], ["Te", "4i", 0.1026, 0, 0.8431], ["Te", "4i", 0.2409, 0, 0.191], ["Te", "4i", 0.4216, 0, 0.6256]], "relaxed_in": "r²SCAN+rVV10", "before_relaxation": {"source": "a calculated one, made by putting other elements into a structure from the Materials Project or the Crystallography Open Database and relaxing it with the learned potential PET-OMat", "space_group": "C2/m", "cell": {"a": 20.939, "b": 4.122, "c": 7.582, "beta": 91.42}, "sites": [["Ag", "4i", 0.0352, 0, 0.1626], ["Ag", "4i", 0.2929, 0, 0.5444], ["Ti", "4i", 0.3522, 0, 0.9193], ["Te", "4i", 0.1028, 0, 0.8536], ["Te", "4i", 0.2414, 0, 0.1896], ["Te", "4i", 0.4212, 0, 0.626]]}}, "values": {"formation_energy_eV_per_atom": -0.413, "energy_above_hull_meV_per_atom": 42, "cohesive_energy_eV_per_atom": 3.54, "band_gap_eV": 0.18, "gap_is_direct": false, "least_direct_gap_eV": 0.38, "density_g_per_cm3": 6.84, "volume_Å3_per_atom": 26.16, "magnetic_order": "none", "formation_energy_with_spin_orbit_eV_per_atom": -0.408, "band_gap_with_spin_orbit_eV": 0.17, "least_direct_gap_with_spin_orbit_eV": 0.34, "dimensions_of_bonding": 3, "is_polar": false, "nearest_neighbours_Å": {"Ti–Te": 2.67, "Ag–Te": 2.73}, "neighbours": {"Ag1": "4 Te (2 at 2.73, 1 at 2.76 and 1 at 2.85 Å), 1 Ag at 2.80 Å and 2 Ti at 3.18 Å [AgTe₄ tetrahedron, angles 98 to 120°]", "Ag2": "4 Te (1 at 2.73, 1 at 2.83 and 2 at 2.91 Å), 2 Ag at 2.78 Å and 1 Ti at 3.08 Å [AgTe₄, with angles of 90, 95, 122 and 124°]", "Ti": "6 Te at 2.67 to 3.03 Å and 3 Ag (1 at 3.08 and 2 at 3.18 Å) [TiTe₆ octahedron, uneven bonds, angles 72 to 109°]", "Te1": "2 Ag at 2.76 and 2.85 Å and 2 Ti at 2.81 Å", "Te2": "3 Ag (1 at 2.83 and 2 at 2.91 Å) and 3 Ti (2 at 2.95 and 1 at 3.03 Å)", "Te3": "1 Ti at 2.67 Å and 3 Ag at 2.73 Å"}, "lowest_mixture_of_other_formulas": [{"formula": "Ag2Te", "space_group": "P2_1/c", "share_of_atoms": 0.5, "formation_energy_eV_per_atom": -0.081, "structure_is_from": "the Materials Project"}, {"formula": "TiTe2", "space_group": "P-3m1", "share_of_atoms": 0.5, "formation_energy_eV_per_atom": -0.83, "structure_is_from": "the Materials Project"}], "energy_above_that_mixture_meV_per_atom": 42}, "notes_on_the_results": {"notes": ["With a gap as narrow as this crystal's, r²SCAN+rVV10 can put the wrong valley lowest, as it does in Ge.", "Through its 4 Te, Ag1 shares edges with 1 Ag and 2 Ti, and corners with 4 Ag (Ag–Te–Ag 98 to 116°) and 2 Ti. Through its 4 Te, Ag2 shares a face with 1 Ti, edges with 2 Ag, and corners with 4 Ag (Ag–Te–Ag 90 to 116°) and 7 Ti. Through its 6 Te, Ti shares a face with 1 Ag, edges with 2 Ag and 4 Ti, and corners with 9 Ag.", "The relaxed crystal is itself among the listed phases, one built by analogy with a form of Cu₂TiTe₃.", "No moments survive from a start with parallel spins.", "The band gap is indirect, from a point near k = (0, 0.17, 0) to a point near k = (0.56, 0, 0.21). The least direct gap lies at a point near k = (0.83, 0, −0.12). Here k is in the reciprocal axes of the conventional cell.", "Spin–orbit coupling changes the gap by at most a third, and on average narrows the direct gaps by under a third of the least one, so the bands are taken not to be inverted by it."]}, "run_times": {"relaxation_and_ground_state": ["The learned potential PET-MAD, first guess at the structure, which DFT may not use (12 atoms): 9 s on 4 vCPUs (Intel Xeon).", "r²SCAN+rVV10 single point, 4 runs (12 atoms, 36 k-points): from 10 s (light settings) to 24 s (spin-polarised) on 4 vCPUs (AMD EPYC), summing to 68 s.", "r²SCAN+rVV10 single point, 2 runs (12 atoms): 11 s (135 k-points) and 12 s (160 k-points) on 16 vCPUs (AMD EPYC).", "r²SCAN+rVV10 relaxation (12 atoms, 60 k-points, 6 steps): 20 s on 16 vCPUs (Intel Xeon).", "r²SCAN+rVV10 single point with band energies, 4 runs (12 atoms, 80 k-points): from 9 s (bands at 11 k-points) to 24 s (bands at 134 k-points) on 16 vCPUs, summing to 57 s.", "r²SCAN+rVV10+SOC single point with band energies, 2 runs (12 atoms, 36 k-points): 18 s (bands at 12 k-points) and 23 s (with a search for the band edges over many further k-points) on 16 vCPUs (AMD EPYC).", "Together these used 43 vCPU-minutes."]}}